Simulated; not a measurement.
{"formula": "CsCuHgSe2", "space_group": "Cmme", "property": "effective masses", "method": {"name": "r²SCAN+rVV10 without spin–orbit coupling or phonons, as the bare bands' conductivity masses, averaged over each edge's carriers at 300 K", "program": "The DFT code and BoltzTraP2 26.3.1", "known_error": "In our tests against HSE06 with spin–orbit coupling, r²SCAN's mean masses were 8% off for the electrons of 12 semiconductors and 13% off for the holes of nine, which were mostly too light."}, "notes": ["A carrier's mass is the harmonic mean over directions.", "The distance to the next band is the least at one k-point, among the states within 0.1 eV of the edge.", "Spin–orbit coupling on its heavy atoms can change the masses markedly.", "Coordinates of k are in the reciprocal axes of the conventional cell.", "The remaining notes are on the crystal's structure and ground state.", "r²SCAN+rVV10 puts Cu's and Ag's filled d levels too high, so such a compound's gap is typically 0.6 to 1.1 eV too narrow, and can close."], "values": {"electron_mass_mₑ": 0.33, "electron_masses_by_direction_mₑ": {"along b": 0.24, "along a": 0.38, "along c": 0.44}, "electron_density_of_states_mass_mₑ": 0.33, "effective_density_of_conduction_states_at_300_K_per_cm3": 4.8e+18, "conduction_bottom_at": "Γ", "distance_to_the_next_conduction_band_eV": 0.12, "hole_mass_mₑ": 1.0, "hole_masses_by_direction_mₑ": {"along b": 0.68, "along c": 1.3, "along a": 1.4}, "hole_density_of_states_mass_mₑ": 1.0, "effective_density_of_valence_states_at_300_K_per_cm3": 2.5e+19, "valence_top_at": "zone-boundary point k = (0, 0, 0.5)", "distance_to_the_next_valence_band_eV": 0.13}, "structure": {"cell": {"a": 6.635, "b": 14.245, "c": 6.168}, "sites": [["Cs", "4g", 0, 0.25, 0.2474], ["Cu", "4c", 0, 0, 0], ["Hg", "4b", 0.25, 0, 0.5], ["Se", "8m", 0, 0.1109, 0.7398]], "relaxed_in": "r²SCAN+rVV10", "starting_structure": "a calculated one from the Alexandria database"}, "ground_state": {"method": "r²SCAN+rVV10", "program": "dft", "energy_above_hull_meV_per_atom": 54, "magnetic_order": "none"}, "run_times": {"this_property": ["r²SCAN+rVV10 single point with band energies (10 atoms, 36 k-points, bands at 42 k-points): 27 s on 4 vCPUs (Intel Xeon).", "r²SCAN+rVV10 single point with band energies, 5 runs (10 atoms, 36 k-points): from 24 s (bands at 251 k-points) to 38 s (bands at 320 k-points) on 16 vCPUs (Intel Xeon), summing to 2.5 min.", "BoltzTraP2, band interpolation and Boltzmann transport (10 atoms, 5 bands, 623 irreducible k-points): 17 s on 4 vCPUs (AMD EPYC).", "Together these used 43 vCPU-minutes."]}}